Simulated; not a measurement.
{"formula": "Cu6Zn3Sn3Se4S8", "space_group": "Cm", "property": "point defect", "of": {"defect": "N on S's site", "site": ["S", "2a", 0.0335, 0, 0.084]}, "method": {"name": "HSE06 supercell at one k-point, with the atoms held where r²SCAN left them after a search in PBEsol, and corrected for its size", "program": "VASP 6.6.1, with our DFT code for the band gap and the permittivities, our DFT code for the step to the valence-band top, and pydefect 0.10.1 for the correction", "known_error": "Only two deep acceptors' levels were checked, which were 0.06 and 0.13 eV deeper than measured. Any check of this hybrid's levels against measurement, here or in the notes, used r²SCAN's step from the supercell's highest filled level to the valence-band top. None was repeated with the hybrid's own step, which is used here. That step is calculated in our DFT code, and is taken to be the same in VASP."}, "notes": ["Only the nearest neighbours are listed, so longer bonds may be left out.", "The remaining notes are on the crystal's structure and ground state.", "r²SCAN puts Cu's and Ag's filled d levels too high, so such a compound's gap is typically 0.6 to 1.1 eV too narrow, and can close."], "caution": "Some of these results are doubtful; see the notes after them.", "values": {"host_band_gap_eV": 0.93, "stable_charges": [0, -1], "transition_levels": [{"charges": "0/-1", "above_valence_band_eV": null, "below_conduction_band_eV": null}]}, "structure": {"cell": {"a": 7.799, "b": 7.742, "c": 17.033, "beta": 103.3}, "sites": [["Cu", "4b", 0, 0.2345, 0], ["Cu", "4b", 0.1628, 0.2498, 0.3289], ["Cu", "4b", 0.3354, 0.2361, 0.6698], ["Zn", "2a", 0.1785, 0, 0.8422], ["Zn", "2a", 0.507, 0, 0.5133], ["Zn", "2a", 0.8412, 0, 0.1723], ["Sn", "2a", 0.0023, 0, 0.5086], ["Sn", "2a", 0.3323, 0, 0.1702], ["Sn", "2a", 0.6662, 0, 0.8401], ["Se", "2a", 0.2189, 0, 0.4168], ["Se", "2a", 0.5495, 0, 0.0791], ["Se", "2a", 0.695, 0, 0.4161], ["Se", "2a", 0.8852, 0, 0.7499], ["S", "2a", 0.0335, 0, 0.084], ["S", "2a", 0.3686, 0, 0.7529], ["S", "4b", 0.0493, 0.2551, 0.5973], ["S", "4b", 0.2141, 0.2437, 0.9275], ["S", "4b", 0.3772, 0.2565, 0.2578]], "relaxed_in": "r²SCAN", "starting_structure": "a calculated one from the Materials Project"}, "ground_state": {"method": "r²SCAN", "program": "our DFT code", "energy_above_hull_meV_per_atom": 18, "magnetic_order": "none"}, "notes_on_the_results": {"notes": ["Charges from +1 to −1 were calculated, in a supercell of 96 atoms whose images lie 11.0 Å apart. There, at one mean-value k-point, away from Γ, VASP relaxed twelve defect structures with PBEsol, and then, with r²SCAN, the best at each charge that the defect held. A relaxation stops, often at its first step in the second functional, once it is predicted to gain under 4 meV more in the first or 8 meV in the second, and that gain is counted. One that runs out of steps may have up to 50 meV left. The size correction (after Kumagai and Oba) uses a static permittivity of 10.9 to 12.0 by axis, from our DFT code's perturbation theory with r²SCAN. That functional gives this crystal a direct gap of only 0.19 eV, so the permittivity is a rough one, from a coarse k-mesh that avoids the points of high symmetry. Of three sites it is on the one that is lowest at a charge of −1, by 0.07 and 0.07 eV in PBEsol. Its other charges were started only there, and on another site its levels may differ. Of the five sites that S has, only three were calculated.", "VASP then ran HSE06 on two of the defect's structures and on the perfect cell, with the atoms held. Those are the states that were stable in r²SCAN or might become so, and the hybrid hasn't tested any other charge. The valence-band top is the perfect cell's highest level, moved by HSE06's own step from its k-point to the true top, and the gap of 0.9 eV is HSE06's by our DFT code. These values leave out spin–orbit coupling, which hardly changes the ground state's gap. The step from the perfect cell's highest filled level to the valence-band top is 0.17 eV, by two HSE06 runs in our DFT code on r²SCAN's structures: the perfect supercell at its one k-point, and the crystal's own cell on a k-mesh. Having only one k-point shifts that level, usually downwards through the exact exchange, and counting the step from it cancels that error.", "A carrier that is widely spread in r²SCAN isn't shown to be localised in the hybrid. In so small a cell its exchange with itself and the size correction then make its level too deep, so that isn't settled. In our tests such acceptors came out 0.15 to 0.35 eV deeper than measured.", "As the Fermi level rises through the gap, the defect's charge goes from 0 to −1. (0/−1) isn't settled, and came out 0.19 eV above the valence-band top and 0.74 eV below the conduction-band bottom. No positive state was found to be stable in the gap.", "Counting from the valence-band top, the study from r²SCAN's energies, in the same gap, has (0/−1) shallow, about 0.05 eV from the valence-band top by a hydrogen-like model.", "At a charge of −1, it has 2 Cu at 1.97 Å, 1 Zn at 1.96 Å and 1 Sn at 2.04 Å, where S had 2 Cu at 2.29 Å, 1 Zn at 2.36 Å and 1 Sn at 2.45 Å. At a charge of 0, with one unpaired electron and 76% of the atoms' spin on two Cu and one N, it has 2 Cu at 1.97 Å, 1 Zn at 1.96 Å and 1 Sn at 2.04 Å, where S had 2 Cu at 2.29 Å, 1 Zn at 2.36 Å and 1 Sn at 2.45 Å.", "At a charge of 0, HSE06 leaves a force of 1.0 eV/Å, net of any in the perfect cell, on an atom, so that state might gain up to some tenths of an eV by relaxing.", "The remaining notes are on the crystal's structure and ground state.", "The ground state's band edges weren't searched for again with spin–orbit coupling, so its gap with that may be too wide."]}, "run_times": {"this_property": ["Our DFT code, r²SCAN single point (24 atoms, 24 k-points): 33 s on 4 vCPUs (AMD EPYC).", "Our DFT code, HSE06 single point with band energies, 2 runs (24 atoms, 48 k-points): 6.8 min (bands at 1 k-point) and 8.6 min (bands at 5 k-points) on 32 vCPUs (AMD EPYC).", "Our DFT code, HSE06 single point (24 atoms, 48 k-points): 6.0 min on 32 vCPUs (AMD EPYC).", "Our DFT code, r²SCAN single point with band energies (24 atoms, 48 k-points, bands at 4 k-points): 16 s on 16 vCPUs (AMD EPYC).", "Our DFT code, r²SCAN DFPT permittivity and Born charges with their ground state (24 atoms, 18 k-points): 13 min on 16 vCPUs (AMD EPYC).", "Our DFT code, r²SCAN DFPT Γ-point phonons with their ground state (24 atoms, 18 k-points): 2.9 h on 16 vCPUs (AMD EPYC).", "pydefect, finite-size charge corrections, 12 runs: 2 to 4 s each on 4 vCPUs, summing to 33 s.", "Our DFT code, HSE06 single point of the perfect supercell for the step to the valence-band top (96 atoms, 1 k-point): 79 s on 16 vCPUs (Intel Xeon).", "Our DFT code, HSE06 single point with band edges for the step to the valence-band top (24 atoms, 50 k-points): 4.0 min on 16 vCPUs (Intel Xeon).", "Its runs, timed or not, include those on the perfect crystal, and the semilocal search for the defect's structures."]}}